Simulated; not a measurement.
{"formula": "WCoP", "space_group": "Pnma", "property": "dilute substitutional solute", "of": {"solute": "Cu"}, "method": {"name": "r²SCAN supercell, relaxed in a fixed cell and corrected for its strain", "program": "dft", "known_error": "In pure non-magnetic metals, plain r²SCAN missed 22 measured heats of solution by 0.13 eV on average and up to 0.5, 32 changes of volume by 0.6 Å³ and up to 3.8, with transition metals' the worst, and 18 bindings with a vacancy by 0.07 eV and up to 0.2, and all three heats at saturation were 0.3 to 0.7 eV too high; no compound was checked."}, "notes": ["One atom of Cu took the place of one of W or Co or P in a supercell of 72 atoms that repeats every 9.6 Å, and the atoms were relaxed in the fixed cell. Each of three unlike sites was calculated.", "The values leave out spin–orbit coupling.", "The remaining notes are on the crystal's structure and ground state.", "r²SCAN puts the magnetic metals Cr, Fe and Co too low in energy beside many of their compounds, so one that has been made can seem unstable, most of all where that element is among its competing phases."], "structure": {"cell": {"a": 5.751, "b": 3.732, "c": 6.679}, "sites": [["W", "4c", 0.0333, 0.25, 0.1682], ["Co", "4c", 0.1396, 0.25, 0.569], ["P", "4c", 0.2681, 0.25, 0.8786]], "relaxed_in": "r²SCAN", "starting_structure": "a calculated one from the Materials Project"}, "values": {"replaces": "W", "heat_of_solution_from_its_element_eV": 0.44, "chemical_potential_of_the_replaced_atom_for_that_heat_from_its_element_eV": 0.0, "heat_of_solution_at_saturation_eV": 0.44, "change_of_volume_Å3_per_solute_atom": -1.6}, "ground_state": {"method": "r²SCAN", "program": "dft", "energy_above_hull_meV_per_atom": 7, "magnetic_order": "none"}, "notes_on_the_results": {"notes": ["Its heat of solution on W is 0.44 eV, counted from fcc Cu (space group Fm-3m). That is for the growth of the host that favours the solute most, with a chemical potential, counted from the element at 0 K, of 0.00 eV for W, in equilibrium with elemental W. The heat would be 1.32 eV on Co and 1.59 eV on P, in the growth that favours each. None of the compounds of Cu that were calculated would form first in that growth, so the heat at saturation is the same. The higher the heat at saturation, the less dissolves.", "With the Cu on W, relaxing moves the nearest atoms: 5 P by 0.02 Å inwards; 6 Co by 0.01 Å inwards on average. The Cu ends 0.07 Å off the site, and as nearest neighbours has 5 P at 2.33 to 2.62 Å and 6 Co at 2.68 to 2.78 Å. By the cell's stress and the host's bulk modulus, each atom of Cu would shrink the crystal by 1.6 Å³, or 14% of a mean atom's volume. The Cu has next to no moment.", "On Co the Cu would change the volume by +2.1 Å³, and has 4 P at 2.25 to 2.36 Å and 2 Co at 2.64 Å. On P it would change the volume by +1.2 Å³, and has 4 Co at 2.30 to 2.40 Å and 5 W at 2.44 to 2.54 Å.", "No site between the atoms was calculated. Each cell was relaxed again after the Cu had been pushed 0.3 Å off its place, so that no symmetry could hold it. That gained no more than 0.02 eV. A lower form may still have been missed. Zero-point motion and the entropy of vibrations are left out."]}, "run_times": {"this_property": ["Choice of a supercell: 2 s on 16 vCPUs (AMD EPYC).", "r²SCAN single point, 9 runs: from 49 s (12 atoms, 1,080 k-points) to 6.4 min (72 atoms, 180 k-points) on 16 vCPUs (AMD EPYC), summing to 27 min.", "r²SCAN relaxation in a fixed cell, 9 runs (72 atoms, 18 k-points): from 61 s (4 steps) to 90 s (6 steps) on 16 vCPUs (AMD EPYC), summing to 11 min.", "Together these used 10 vCPU-hours.", "Its runs, timed or not, include those on the perfect crystal, but not any shared ones behind its elements' energies and its competing phases."]}}